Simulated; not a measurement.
{"material": "P6₃/mmc Ti₃Al(0001) on F-43m NiMnSb(100)", "family": "joints between two conductors", "design": {"substrate": "NiMnSb", "film": "Ti3Al", "fit": 1}, "method": "One abrupt interface between two stoichiometric slabs in vacuum, at 0 K, with the film strained to the substrate. Indices are on the axes of each space group's standard setting. Each crystal was relaxed beforehand in r²SCAN+rVV10 in VASP. The learned potential PET-MAD ranked its faces and endings, and with D3 chose the arrangement, and but for magnetic metals and some other magnets set the film's thinning and inner displacements and each slab's far face, which DFT holds as they are. r²SCAN+rVV10 in our DFT code (PAW, 480 eV, dipole correction) relaxed up to 6 Å on each side of the interface, and the same atoms of each slab alone, for up to three pairs of endings. The values are those of the pair with the highest work of separation less the cost of its two cuts, which is the potential's less what the bare slabs gain in DFT.", "check_against_measurements": {"summary": "The works were compared with published values for 30 pairs. The 6 pairs of solid elements, whose values rest on estimated surface energies, were 0.27 J/m² off (root mean square), but the 24 of a metal on a carbide, nitride or boride, mostly measured as liquid drops and then raised by 28% (the median by which the solid metals' calculated surface energies exceed their liquids' measured surface tensions), were 1.3 J/m² too high on average, and their differences hardly beat predicting none (1.15 against 1.26 J/m²). The work functions of 41 faces, nearly all of elements, were 0.31 eV off, and 0.11 eV too low on average. Works between other compounds, and the distance, are unchecked. About a fifth of the library was added after this comparison: most of its magnets, ordered alloys and semimetals, every crystal of over 24 atoms, and those with Pr, Nd or a noble gas.", "properties": {"work of separation": {"bar": "missed, with an error in a change of 1.18 J/m², against a bar of 0.45 and 1.44 for predicting no change", "least_change_taken_as_resolved": "1.45 J/m²"}, "contact potential": {"bar": "missed, with an error in a change of 0.41 eV, against a bar of 0.30 and 0.82 for predicting no change", "least_change_taken_as_resolved": "0.45 eV"}}}, "warnings": ["r²SCAN often makes a magnetic metal's moments too large, as it may NiMnSb's.", "Nothing tests how far the two crystals would react in time, or whether this interface could be grown. Other faces, endings or oxygen contents can give very different values."], "substrate": {"formula": "NiMnSb", "space_group": "F-43m", "lattice_lengths_A": [5.867, 5.867, 5.867], "face": "(100)", "cells_in_the_ending": 1, "outer_planes_before_relaxing": "Ni, MnSb at 1.5 Å, Ni at 2.9 Å", "on_the_relaxed_bare_face": "each element's outermost atom lies at a depth of 0.0 Å for Ni, 1.3 Å for Sb and 1.4 Å for Mn", "bare_work_function_eV": 3.89}, "film": {"formula": "Ti3Al", "space_group": "P6_3/mmc", "lattice_lengths_A": [5.74, 5.74, 4.624], "face": "(0001)", "cells_in_the_ending": 1, "outer_planes_before_relaxing": "Ti₃Al, Ti₃Al at 2.3 Å", "on_the_relaxed_bare_face": "each element's outermost atom lies at a depth of 0.0 Å for Al and 0.1 Å for Ti", "note": "The lattice lengths are the unstrained crystal's, and the bare levels the strained film's.", "bare_work_function_eV": 4.36}, "fit": "3 cells of Ti₃Al(0001) on 5 of NiMnSb(100), with [11-20] along [010], in 86.0 Å² and 120 atoms; the film is strained by +2.2% and −1.7% in the plane and −0.1% along its normal", "values": {"work_of_separation_J_per_m2": 3.86, "shortest_distance_across_A": 2.21, "contact_potential_eV": 0.47}, "standard_errors": {}, "definitions": {"work_of_separation_J_per_m2": "The energy to part the interface into two relaxed slabs, with the film still strained.", "shortest_distance_across_A": "The shortest distance between an atom of the substrate and one of the film.", "contact_potential_eV": "The film's work function less the substrate's, on the bare faces that join."}, "search": ["the learned potential PET-MAD, with D3's dispersion, relaxed 32 placings of 2 pairs of endings, and has a work of separation of 3.94 J/m² for this one", "NiMnSb ends, before relaxing and in one cell of its face, in Ni, MnSb at 1.5 Å, Ni at 2.9 Å", "Ti₃Al ends, before relaxing and in one cell of its face, in Ti₃Al, Ti₃Al at 2.3 Å", "the potential has no spin, and was given Ti in place of Mn", "in the search, magnetic NiMnSb kept its bulk's structure throughout"], "other_endings": ["in the same DFT with NiMnSb ending in MnSb, Ni at 1.5 Å, MnSb at 2.9 Å, which ranks 0.98 J/m² behind: contact potential +0.02 eV and work of separation 2.96 J/m², with a bare work function of 4.34 eV for NiMnSb and Al–Mn nearest across (its joined cell's furthest atom, of Al, moved 0.29 Å)"], "bonding": "shortest distance across 2.21 Å (Ti–Ni, the film's atom first); contacts within 1.17 times their covalent radii and 0.7 Å of both atoms' shortest: Ti–Ni 13.9 per nm² at 2.21–2.87 Å, Al–Ni 5.8 per nm² at 2.26–2.66 Å, Ti–Sb 1.2 per nm² at 3.11 Å, Ti–Mn 2.3 per nm² at 3.17–3.46 Å", "magnetism": ["bulk NiMnSb is ferromagnetic, with 3.9 µB on Mn and 4.0 µB for each formula unit, which came lowest from 9 collinear starts in VASP's r²SCAN before it was relaxed, by 77 meV for each magnetic atom; longer and non-collinear orders weren't tried, and the real crystal's may differ", "in our DFT code's spheres, which differ from VASP's, its magnetic atoms nearest the interface have 3.8 to 3.9 µB on Mn, against 3.9 µB on Mn at the bare face; inside the slab they have 3.8 to 3.9 µB on Mn", "with spins started as in the bulk, the joined cell has 67.8 µB, and its parts 85.0"], "moments_of_the_structures_atoms_bohr_magnetons": [4.1, -0.09, 0.13, 3.85, -0.06, 0.2, 3.88, -0.06, 0.21, 3.81, -0.04, 0.16, 4.1, -0.09, 0.13, 3.85, -0.06, 0.21, 3.85, -0.06, 0.2, 3.84, -0.05, 0.14, 4.1, -0.09, 0.14, 3.86, -0.06, 0.22, 3.86, -0.06, 0.19, 3.88, -0.03, 0.17, 4.1, -0.09, 0.13, 3.85, -0.06, 0.21, 3.87, -0.06, 0.18, 3.93, -0.02, 0.15, 4.1, -0.09, 0.13, 3.85, -0.06, 0.2, 3.86, -0.06, 0.17, 3.75, -0.04, 0.13, -0.85, -0.99, -0.89, 0.0, 0.07, 0.35, 0.2, 0.01, -0.07, -0.35, -0.26, 0.01, 0.0, 0.15, 0.27, 0.01, -0.46, -0.06, -0.52, -0.0, -0.88, -0.99, -0.87, 0.0, 0.17, 0.32, 0.11, 0.01, -0.16, -0.36, -0.06, 0.01, 0.11, 0.23, 0.03, 0.01, -0.4, -0.59, -0.24, -0.0, -0.85, -0.98, -0.89, 0.0, 0.09, 0.31, 0.18, 0.01, 0.08, -0.33, -0.21, 0.01, 0.02, 0.41, 0.0, 0.0, 0.23, -0.11, -0.43, -0.01], "structure": {"cell_A": [[4.148, 4.148, 0.0], [-12.445, 8.297, 0.0], [0.0, 0.0, 34.56]], "symbols": "Mn Sb Ni Mn Sb Ni Mn Sb Ni Mn Sb Ni Mn Sb Ni Mn Sb Ni Mn Sb Ni Mn Sb Ni Mn Sb Ni Mn Sb Ni Mn Sb Ni Mn Sb Ni Mn Sb Ni Mn Sb Ni Mn Sb Ni Mn Sb Ni Mn Sb Ni Mn Sb Ni Mn Sb Ni Mn Sb Ni Ti Ti Ti Al Ti Ti Ti Al Ti Ti Ti Al Ti Ti Ti Al Ti Ti Ti Al Ti Ti Ti Al Ti Ti Ti Al Ti Ti Ti Al Ti Ti Ti Al Ti Ti Ti Al Ti Ti Ti Al Ti Ti Ti Al Ti Ti Ti Al Ti Ti Ti Al Ti Ti Ti Al", "substrate_atoms": 60, "positions_from_the_learned_potential_A": [[-8.3, 8.3, 6.66], [-6.22, 10.37, 6.66], [-8.3, 10.37, 8.13], [-6.22, 10.37, 9.6], [-8.3, 8.3, 9.6], [-6.22, 8.3, 11.06], [-8.3, 8.3, 12.53], [-6.22, 10.37, 12.53], [-8.3, 10.37, 13.99], [-6.22, 10.37, 15.46], [-8.3, 8.3, 15.46], [-6.22, 8.3, 16.93], [-4.15, 4.15, 6.66], [-2.07, 6.22, 6.66], [-4.15, 6.22, 8.13], [-2.07, 6.22, 9.6], [-4.15, 4.15, 9.6], [-2.07, 4.15, 11.06], [-4.15, 4.15, 12.53], [-2.07, 6.22, 12.53], [-4.15, 6.22, 13.99], [-2.07, 6.22, 15.46], [-4.15, 4.15, 15.46], [-2.07, 4.15, 16.93], [-4.15, 8.3, 6.66], [-6.22, 6.22, 6.66], [-8.3, 6.22, 8.13], [-6.22, 6.22, 9.6], [-4.15, 8.3, 9.6], [-6.22, 4.15, 11.06], [-4.15, 8.3, 12.53], [-6.22, 6.22, 12.53], [-8.3, 6.22, 13.99], [-6.22, 6.22, 15.46], [-4.15, 8.3, 15.46], [-6.22, 4.15, 16.93], [0.0, 0.0, 6.66], [-10.37, 10.37, 6.66], [-0.0, 2.07, 8.13], [2.07, 2.07, 9.6], [0.0, 0.0, 9.6], [-10.37, 8.3, 11.06], [0.0, 0.0, 12.53], [2.07, 2.07, 12.53], [-0.0, 2.07, 13.99], [2.07, 2.07, 15.46], [0.0, 0.0, 15.46], [-10.37, 8.3, 16.93], [-0.0, 4.15, 6.66], [-2.07, 2.07, 6.66], [-0.0, 6.22, 8.13], [-2.07, 2.07, 9.6], [-0.0, 4.15, 9.6], [2.07, 4.15, 11.06], [-0.0, 4.15, 12.53], [-2.07, 2.07, 12.53], [-0.0, 6.22, 13.99], [-2.07, 2.07, 15.46], [-0.0, 4.15, 15.46], [2.07, 4.15, 16.93], [-4.71, 7.71, 27.8], [-2.1, 7.04, 27.79], [-6.93, 5.49, 27.8], [-4.14, 4.92, 27.9], [-2.58, 5.39, 25.57], [-5.32, 6.11, 25.58], [-4.6, 3.38, 25.57], [-3.22, 8.16, 25.52], [-4.76, 7.7, 23.24], [-2.05, 6.99, 23.24], [-6.91, 5.56, 23.24], [-4.14, 4.93, 23.24], [-2.62, 5.42, 21.01], [-5.23, 6.15, 20.85], [-4.53, 3.39, 20.89], [-3.18, 8.22, 20.9], [-4.51, 7.75, 18.46], [-1.96, 6.83, 18.76], [-6.8, 5.85, 18.64], [-4.1, 4.91, 18.5], [0.82, 6.33, 27.8], [-0.72, 1.51, 27.79], [-1.4, 4.11, 27.8], [1.39, 3.54, 27.9], [2.95, 4.01, 25.57], [0.22, 4.73, 25.58], [0.93, 1.99, 25.57], [-1.83, 2.63, 25.52], [0.77, 6.32, 23.24], [-0.67, 1.46, 23.24], [-1.38, 4.18, 23.24], [1.39, 3.55, 23.24], [3.05, 4.01, 20.96], [0.24, 4.83, 21.05], [0.84, 2.06, 21.05], [-1.85, 2.58, 20.98], [0.87, 6.3, 18.52], [-0.73, 1.48, 18.55], [-1.28, 4.21, 19.0], [1.36, 3.57, 18.96], [-10.24, 9.1, 27.8], [-7.64, 8.42, 27.79], [-8.31, 11.02, 27.8], [-5.52, 10.45, 27.9], [-8.12, 6.77, 25.57], [-10.85, 7.5, 25.58], [-5.98, 8.91, 25.57], [-8.75, 9.54, 25.52], [-10.3, 9.08, 23.24], [-7.58, 8.37, 23.24], [-8.29, 11.1, 23.24], [-5.53, 10.46, 23.24], [-8.2, 6.78, 20.83], [-10.88, 7.37, 20.93], [-6.01, 8.81, 20.82], [-8.75, 9.56, 20.95], [-10.52, 9.18, 19.0], [-7.97, 8.42, 18.49], [-8.4, 11.2, 18.39], [-5.68, 10.41, 18.46]], "relaxed_positions_A": [[-8.3, 8.3, 6.66], [-6.22, 10.37, 6.66], [-8.3, 10.37, 8.13], [-6.22, 10.37, 9.6], [-8.3, 8.3, 9.6], [-6.22, 8.3, 11.06], [-8.3, 8.31, 12.54], [-6.21, 10.37, 12.52], [-8.29, 10.38, 14.0], [-6.22, 10.33, 15.46], [-8.29, 8.31, 15.47], [-6.21, 8.38, 16.96], [-4.15, 4.15, 6.66], [-2.07, 6.22, 6.66], [-4.15, 6.22, 8.13], [-2.07, 6.22, 9.6], [-4.15, 4.15, 9.6], [-2.07, 4.15, 11.06], [-4.15, 4.15, 12.51], [-2.08, 6.22, 12.53], [-4.14, 6.26, 14.0], [-2.1, 6.21, 15.55], [-4.2, 4.14, 15.38], [-2.21, 4.14, 16.88], [-4.15, 8.3, 6.66], [-6.22, 6.22, 6.66], [-8.3, 6.22, 8.13], [-6.22, 6.22, 9.6], [-4.15, 8.3, 9.6], [-6.22, 4.15, 11.06], [-4.14, 8.31, 12.54], [-6.22, 6.23, 12.54], [-8.28, 6.23, 14.01], [-6.18, 6.33, 15.53], [-4.09, 8.34, 15.51], [-6.16, 4.23, 16.92], [0.0, 0.0, 6.66], [-10.37, 10.37, 6.66], [0.0, 2.07, 8.13], [2.07, 2.07, 9.6], [0.0, 0.0, 9.6], [-10.37, 8.3, 11.06], [0.0, 0.01, 12.54], [2.07, 2.08, 12.55], [0.01, 2.09, 14.04], [2.09, 2.08, 15.59], [0.04, 0.01, 15.5], [-10.32, 8.15, 16.91], [0.0, 4.15, 6.66], [-2.07, 2.07, 6.66], [0.0, 6.22, 8.13], [-2.07, 2.07, 9.6], [0.0, 4.15, 9.6], [2.07, 4.15, 11.06], [-0.0, 4.14, 12.55], [-2.07, 2.07, 12.54], [-0.02, 6.2, 13.99], [-2.09, 2.12, 15.49], [-0.03, 4.17, 15.56], [2.12, 4.25, 16.83], [-4.72, 7.69, 27.76], [-2.11, 7.02, 27.76], [-6.93, 5.47, 27.77], [-4.14, 4.9, 27.87], [-2.59, 5.37, 25.54], [-5.32, 6.09, 25.55], [-4.6, 3.36, 25.54], [-3.22, 8.14, 25.49], [-4.77, 7.68, 23.21], [-2.06, 6.97, 23.21], [-6.92, 5.55, 23.21], [-4.15, 4.91, 23.21], [-2.62, 5.4, 20.96], [-5.25, 6.12, 20.86], [-4.53, 3.36, 20.85], [-3.18, 8.19, 20.88], [-4.55, 7.72, 18.49], [-1.98, 6.85, 18.67], [-6.8, 5.81, 18.59], [-4.1, 4.86, 18.47], [0.81, 6.31, 27.76], [-0.73, 1.49, 27.76], [-1.4, 4.09, 27.77], [1.39, 3.52, 27.87], [2.94, 3.99, 25.54], [0.21, 4.71, 25.55], [0.93, 1.97, 25.54], [-1.84, 2.61, 25.49], [0.76, 6.3, 23.21], [-0.67, 1.44, 23.21], [-1.38, 4.16, 23.21], [1.38, 3.53, 23.21], [3.01, 3.98, 20.9], [0.25, 4.8, 20.96], [0.83, 2.02, 20.96], [-1.86, 2.57, 20.94], [0.87, 6.28, 18.43], [-0.74, 1.47, 18.52], [-1.3, 4.21, 18.9], [1.37, 3.54, 18.84], [-10.25, 9.08, 27.76], [-7.64, 8.4, 27.76], [-8.32, 11.01, 27.77], [-5.52, 10.43, 27.87], [-8.12, 6.75, 25.54], [-10.85, 7.48, 25.55], [-5.98, 8.89, 25.54], [-8.75, 9.52, 25.49], [-10.3, 9.07, 23.21], [-7.59, 8.35, 23.21], [-8.3, 11.08, 23.21], [-5.53, 10.44, 23.21], [-8.2, 6.77, 20.82], [-10.89, 7.39, 20.89], [-6.01, 8.79, 20.8], [-8.74, 9.55, 20.92], [-10.45, 9.15, 18.9], [-7.94, 8.39, 18.5], [-8.39, 11.17, 18.32], [-5.65, 10.41, 18.47]], "largest_force_eV_per_A": 0.068}, "run_times": ["structure search with the learned potential PET-MAD and D3 (120 atoms): 154 s on 16 vCPUs (Intel Xeon).", "r²SCAN+rVV10 relaxation of a slab in our DFT code, 7 runs (60 to 120 atoms): 103 to 5,467 s each on 16 vCPUs (AMD EPYC, Intel Xeon).", "r²SCAN+rVV10 single point of a slab in our DFT code, 2 runs (120 atoms): 652 to 1,603 s each on 60 vCPUs (AMD EPYC, Intel Xeon).", "r²SCAN+rVV10 single point of a slab in our DFT code, 3 runs (60 atoms): 39 to 71 s each on 16 vCPUs (AMD EPYC).", "r²SCAN+rVV10 single point of a slab in our DFT code, with no result as it stopped with an error, 2 runs: 996 to 1,017 s each on 16 vCPUs (AMD EPYC)."]}